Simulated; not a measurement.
{"material": "amorphous SiO₂/largely crystalline HfO₂ with an oxide layer of 50% Li and 50% Ti", "family": "dipole layers between amorphous silica and largely crystalline hafnia", "design": {"dopant": "Li", "codopant": "Ti", "share": 50}, "added_cations_1e14_per_cm2": {"Li": 3.63, "Ti": 3.63}, "method": "Learned potentials made this structure. NEP89 quenched the two films, and PET-MAD relaxed them, and then, with every mass set to 25 u, melted the middle of the stack at 5000 K, held it at 3200 K for 4.5 ps, cooled it to 1400 K in 9 ps and then to 100 K, and relaxed it. r²SCAN at 500 eV (PAW, Γ point, dipole correction) then relaxed it for up to 12 steps, towards 0.12 eV/Å. Atoms tagged 0 stayed where the potentials put them, and those tagged 2 moved as one body. The undoped stacks' and crystalline oxides' values were calculated beforehand in the DFT code, with the same PAW files. A threshold shift is the vacuum step of a blank, which is the same stack with a layer of HfO₂, less this stack's.", "check_against_measurements": "This method missed its check: for six elements, differences between mean shifts were 0.32 V off, where 0.25 was allowed and predicting no change gives 0.44. That supports a large change's direction, and not its size. The other quantities are unchecked. No measured shift was compared for Li. Measured with Ti alone, in other stacks: about +0.25 V for 1 nm of its oxide (Maeng et al., Applied Physics Letters 96, 082905, 2010).", "limits": "There is no silicon channel, gate metal or fixed charge, and the layer was put at the interface by hand. The potentials have no explicit long-range electrostatics. PET-MAD's energies favour large dipoles more than r²SCAN's do, so it probably exaggerates differences between layers. The slab's free faces can set its gap. The melt's height is fixed by an assumed volume for each oxide, which the added thickness mostly repeats.", "note": "This is one small glass. Its step scatters from glass to glass by 0.6 to 1.2 V, depending on the layer, so only the mean of many is a prediction. A state's shares are as the DFT code divides it among the atoms, and another division would give other shares.", "zero_of_the_shifts": "The blank only adds HfO₂ to HfO₂, which should shift nothing, yet its vacuum step lies 0.26 ± 0.05 V from that of the stack with no layer, for an unknown cause. So the zero of these shifts is unsure by about that much, and those from the blank were mostly more negative than the measured ones.", "threshold_shift_of_all_cells_V": {"mean": -0.652, "standard_error": 0.075, "cells": 128, "mean_from_the_stack_with_no_layer": -0.387}, "r2SCAN": {"vacuum_step_hafnia_less_silica_eV": -2.071, "slab_gap_eV": 2.07, "highest_filled_state_shares": {"O": 0.93, "Si": 0.04, "Hf": 0.0, "Li": 0.02, "Ti": 0.0}, "lowest_empty_state_shares": {"O": 0.22, "Si": 0.0, "Hf": 0.09, "Li": 0.0, "Ti": 0.69}, "threshold_shift_V": 0.501, "largest_force_left_eV_per_angstrom": 0.075, "dopants": {"Li": {"effective_coordination_number": 2.45, "oxygen_bond_angstrom": 1.888, "share_of_its_oxygens_on_Si": 0.75, "share_of_its_oxygens_on_Hf": 0.25}, "Ti": {"effective_coordination_number": 4.27, "oxygen_bond_angstrom": 1.856, "share_of_its_oxygens_on_Si": 0.47, "share_of_its_oxygens_on_Hf": 0.53}}, "Si_O_Si_bridges": 41, "oxygens_on_one_Si": 14, "O_O_bonds": 0}, "structure_from_the_learned_potentials": {"cell_angstrom": [10.5, 10.5, 28.0], "elements": "O Si Si O O Si Si O O Si O O O O O O Si Si O O O O O Si O O O O O Si O O Si Si Si O O O O O Si O Si O O Si O Si O O O O O O Si Si Si O Si O Si O O O O O Si Si Si O O O O O O O Hf O O Hf Hf O Hf O Hf O O Hf O O O Hf O O Hf O Hf O O Hf O O O O Hf O O O Hf Hf O O O Hf O Hf O Hf O O O Hf O Hf O Hf O O O Hf O O Hf O O Hf O Hf O O O Hf O O O Li O O Ti O O Li Li O Ti O O Ti O Ti O Li", "tags": "011101101001001000001100111100000101100011010011010001100011010011011000122121121211212112122221111211222212211222212111211221121211122122112122111111111111111111", "positions_angstrom": [[3.617, 1.126, 7.299], [2.058, 1.46, 11.133], [8.736, 1.106, 11.803], [7.153, 0.506, 9.414], [2.63, 7.328, 5.472], [7.03, 5.902, 11.521], [3.885, 2.513, 13.322], [6.095, 4.151, 5.709], [6.439, 9.128, 13.463], [1.507, 3.139, 6.095], [9.418, 0.23, 5.926], [2.262, 8.338, 9.983], [2.141, 4.634, 5.856], [0.182, 6.115, 5.918], [5.997, 2.897, 10.084], [10.441, 2.784, 5.762], [6.279, 2.517, 5.899], [1.749, 6.162, 6.248], [7.219, 9.412, 6.777], [8.988, 1.961, 7.849], [3.596, 7.978, 13.846], [9.695, 1.741, 12.958], [2.459, 2.173, 5.198], [8.832, 9.543, 6.878], [7.351, 4.349, 11.761], [4.94, 8.341, 11.081], [10.315, 8.112, 10.443], [1.393, 8.364, 12.514], [9.32, 8.074, 6.482], [2.61, 7.685, 8.568], [4.846, 8.746, 6.239], [6.202, 2.205, 7.498], [6.778, 5.261, 6.699], [8.066, 9.408, 13.541], [9.443, 6.507, 6.854], [9.371, 1.427, 10.342], [7.26, 1.765, 12.082], [1.699, 2.822, 7.69], [9.465, 6.393, 8.485], [7.808, 2.2, 5.447], [1.118, 8.889, 10.995], [5.907, 6.029, 10.339], [3.26, 8.761, 6.015], [0.057, 5.353, 10.627], [5.09, 1.649, 5.182], [9.194, 1.832, 6.224], [2.927, 1.495, 9.734], [2.055, 8.514, 13.974], [9.324, 9.931, 8.377], [8.302, 6.708, 10.981], [3.969, 6.852, 8.881], [2.619, 8.9, 7.493], [6.53, 4.688, 8.199], [1.248, 0.008, 11.088], [6.416, 3.044, 11.612], [3.077, 2.262, 8.326], [6.088, 8.315, 7.145], [6.265, 6.781, 6.655], [9.727, 6.598, 10.122], [3.162, 1.382, 12.402], [3.602, 1.123, 5.668], [5.096, 3.232, 12.528], [8.343, 5.433, 6.355], [1.749, 6.509, 7.855], [8.542, 10.02, 12.096], [8.989, 8.146, 13.878], [5.746, 3.326, 8.576], [8.617, 0.805, 8.996], [5.188, 7.341, 9.797], [5.972, 8.356, 8.778], [3.092, 10.142, 5.165], [4.138, 3.494, 8.426], [6.644, 1.387, 16.959], [0.183, 7.882, 20.811], [0.232, 9.633, 22.766], [7.539, 9.61, 19.012], [1.598, 9.631, 21.291], [7.586, 3.04, 14.988], [2.158, 8.056, 17.331], [6.846, 2.625, 21.31], [8.104, 7.679, 18.409], [5.435, 0.88, 20.821], [2.721, 4.356, 18.188], [2.423, 3.109, 16.551], [9.438, 4.376, 22.402], [2.046, 9.637, 19.312], [8.29, 9.629, 22.832], [9.279, 4.226, 19.04], [0.131, 3.085, 15.495], [7.958, 4.374, 21.023], [4.435, 9.54, 18.505], [6.846, 6.126, 21.31], [3.033, 9.63, 22.826], [8.292, 6.129, 22.831], [1.597, 2.63, 21.289], [7.271, 7.054, 16.739], [5.834, 4.514, 18.508], [8.19, 0.067, 14.658], [6.172, 6.512, 12.796], [6.85, 9.627, 21.305], [0.46, 4.261, 17.996], [1.897, 2.449, 19.114], [5.476, 2.625, 22.782], [5.431, 4.374, 20.823], [1.596, 6.132, 21.291], [2.712, 7.882, 21.007], [10.218, 0.654, 16.323], [7.961, 7.877, 21.018], [9.436, 7.878, 22.401], [3.406, 7.852, 18.858], [1.836, 6.192, 19.15], [5.432, 7.87, 20.823], [8.291, 2.624, 22.835], [9.438, 0.878, 22.4], [5.477, 6.123, 22.782], [0.924, 9.476, 16.425], [0.181, 4.38, 20.81], [3.278, 0.616, 18.889], [6.945, 2.74, 19.284], [9.966, 8.369, 17.438], [0.234, 2.631, 22.767], [9.176, 1.763, 14.813], [9.462, 2.138, 18.468], [4.179, 4.379, 22.404], [5.476, 9.627, 22.773], [0.589, 6.57, 17.5], [9.506, 6.242, 18.858], [2.715, 0.879, 21.005], [6.871, 6.186, 19.258], [4.18, 7.878, 22.404], [5.76, 4.308, 16.349], [0.734, 5.333, 13.818], [0.765, 2.174, 17.313], [2.711, 4.383, 21.008], [0.232, 6.129, 22.768], [7.766, 1.078, 18.563], [0.186, 0.885, 20.81], [4.181, 0.878, 22.402], [7.919, 4.372, 17.611], [9.692, 5.965, 16.061], [7.963, 0.877, 21.015], [7.674, 5.33, 15.84], [3.034, 2.63, 22.818], [3.034, 6.132, 22.823], [4.612, 1.866, 14.685], [3.151, 0.802, 15.451], [2.182, 0.554, 17.176], [4.341, 3.156, 18.477], [1.611, 4.266, 15.091], [2.046, 9.966, 14.726], [1.229, 2.789, 11.232], [0.067, 3.519, 9.983], [5.959, 9.952, 10.018], [8.382, 5.58, 14.005], [5.187, 8.009, 12.894], [0.952, 7.826, 15.023], [4.253, 5.885, 18.404], [6.008, 2.571, 15.75], [2.052, 5.514, 16.422], [9.875, 6.538, 14.279], [2.814, 3.596, 13.871], [0.945, 4.472, 12.009]]}, "structure_after_r2SCAN": {"cell_angstrom": [10.5, 10.5, 28.0], "elements": "O Si Si O O Si Si O O Si O O O O O O Si Si O O O O O Si O O O O O Si O O Si Si Si O O O O O Si O Si O O Si O Si O O O O O O Si Si Si O Si O Si O O O O O Si Si Si O O O O O O O Hf O O Hf Hf O Hf O Hf O O Hf O O O Hf O O Hf O Hf O O Hf O O O O Hf O O O Hf Hf O O O Hf O Hf O Hf O O O Hf O Hf O Hf O O O Hf O O Hf O O Hf O Hf O O O Hf O O O Li O O Ti O O Li Li O Ti O O Ti O Ti O Li", "tags": "011101101001001000001100111100000101100011010011010001100011010011011000122121121211212112122221111211222212211222212111211221121211122122112122111111111111111111", "positions_angstrom": [[3.617, 1.126, 7.299], [2.108, 1.454, 11.14], [8.816, 1.042, 11.773], [7.187, 0.526, 9.464], [2.63, 7.328, 5.472], [7.08, 5.876, 11.466], [4.017, 2.468, 13.292], [6.095, 4.151, 5.709], [6.526, 9.052, 13.46], [1.507, 3.139, 6.095], [9.418, 0.23, 5.926], [2.295, 8.348, 9.984], [2.141, 4.634, 5.856], [0.182, 6.115, 5.918], [6.01, 2.881, 10.078], [10.441, 2.784, 5.762], [6.279, 2.517, 5.899], [1.749, 6.162, 6.248], [7.219, 9.412, 6.777], [8.988, 1.961, 7.849], [3.668, 7.872, 13.834], [9.808, 1.626, 12.933], [2.459, 2.173, 5.198], [8.832, 9.543, 6.878], [7.448, 4.329, 11.672], [4.982, 8.304, 11.097], [10.35, 8.122, 10.437], [1.453, 8.305, 12.499], [9.32, 8.074, 6.482], [2.61, 7.685, 8.568], [4.846, 8.746, 6.239], [6.202, 2.205, 7.498], [6.778, 5.261, 6.699], [8.152, 9.344, 13.518], [9.443, 6.507, 6.854], [9.447, 1.391, 10.322], [7.373, 1.756, 12.071], [1.699, 2.822, 7.69], [9.465, 6.393, 8.485], [7.808, 2.2, 5.447], [1.158, 8.884, 11.002], [5.936, 6.014, 10.308], [3.26, 8.761, 6.015], [0.107, 5.378, 10.628], [5.09, 1.649, 5.182], [9.194, 1.832, 6.224], [2.937, 1.477, 9.724], [2.141, 8.43, 13.948], [9.324, 9.931, 8.377], [8.332, 6.72, 10.949], [3.969, 6.852, 8.881], [2.619, 8.9, 7.493], [6.53, 4.688, 8.199], [1.297, -0.001, 11.139], [6.518, 3.018, 11.576], [3.077, 2.262, 8.326], [6.088, 8.315, 7.145], [6.265, 6.781, 6.655], [9.76, 6.608, 10.107], [3.266, 1.366, 12.365], [3.602, 1.123, 5.668], [5.234, 3.213, 12.541], [8.343, 5.433, 6.355], [1.749, 6.509, 7.855], [8.599, 9.961, 12.07], [9.097, 8.095, 13.856], [5.746, 3.326, 8.576], [8.639, 0.806, 8.993], [5.202, 7.327, 9.789], [5.972, 8.356, 8.778], [3.092, 10.142, 5.165], [4.138, 3.494, 8.426], [6.79, 1.317, 16.904], [0.34, 7.782, 20.752], [0.388, 9.534, 22.706], [7.688, 9.521, 18.959], [1.754, 9.532, 21.232], [7.743, 2.974, 14.934], [2.291, 7.97, 17.279], [7.003, 2.525, 21.25], [8.251, 7.59, 18.335], [5.592, 0.78, 20.762], [2.864, 4.268, 18.144], [2.565, 3.029, 16.506], [9.595, 4.276, 22.342], [2.181, 9.54, 19.252], [8.447, 9.529, 22.772], [9.415, 4.156, 18.984], [0.269, 3.004, 15.452], [8.114, 4.275, 20.963], [4.562, 9.456, 18.457], [7.003, 6.026, 21.25], [3.19, 9.53, 22.766], [8.449, 6.029, 22.772], [1.754, 2.531, 21.229], [7.408, 6.957, 16.682], [5.981, 4.418, 18.437], [8.275, 0.007, 14.636], [6.239, 6.436, 12.775], [7.006, 9.527, 21.245], [0.606, 4.173, 17.953], [2.043, 2.354, 19.066], [5.633, 2.525, 22.722], [5.587, 4.275, 20.764], [1.753, 6.032, 21.231], [2.869, 7.782, 20.948], [10.338, 0.566, 16.291], [8.118, 7.777, 20.958], [9.593, 7.778, 22.342], [3.538, 7.761, 18.794], [1.985, 6.11, 19.094], [5.589, 7.771, 20.763], [8.448, 2.525, 22.775], [9.595, 0.779, 22.34], [5.634, 6.024, 22.722], [1.056, 9.399, 16.401], [0.338, 4.28, 20.75], [3.412, 0.531, 18.835], [7.096, 2.639, 19.226], [10.09, 8.28, 17.385], [0.39, 2.531, 22.707], [9.31, 1.672, 14.774], [9.601, 2.063, 18.416], [4.336, 4.279, 22.344], [5.632, 9.528, 22.713], [0.726, 6.486, 17.425], [9.656, 6.158, 18.792], [2.871, 0.78, 20.946], [7.045, 6.068, 19.205], [4.336, 7.778, 22.344], [5.901, 4.203, 16.289], [0.877, 5.275, 13.78], [0.897, 2.1, 17.256], [2.867, 4.284, 20.948], [0.389, 6.029, 22.708], [7.921, 0.989, 18.5], [0.342, 0.785, 20.75], [4.338, 0.778, 22.342], [8.067, 4.284, 17.549], [9.823, 5.869, 15.995], [8.12, 0.778, 20.955], [7.82, 5.242, 15.774], [3.191, 2.53, 22.758], [3.19, 6.032, 22.763], [4.732, 1.776, 14.633], [3.281, 0.71, 15.391], [2.318, 0.476, 17.124], [4.484, 3.064, 18.426], [1.747, 4.194, 15.052], [2.149, 9.887, 14.687], [1.294, 2.794, 11.257], [0.074, 3.516, 10.046], [5.959, 9.948, 9.974], [8.519, 5.508, 13.937], [5.264, 7.936, 12.891], [1.056, 7.744, 15.011], [4.401, 5.787, 18.352], [6.161, 2.482, 15.675], [2.199, 5.436, 16.379], [10.0, 6.467, 14.207], [2.976, 3.57, 13.844], [1.098, 4.525, 11.963]]}, "run_times": ["melt and quench of 2 cells with the learned potential PET-MAD, 64 runs (162 atoms): 2,114 to 5,623 s each on 4 vCPUs (AMD EPYC, Intel Xeon).", "r²SCAN relaxation, 128 runs (162 atoms): 72 to 1,006 s each on 16 vCPUs (AMD EPYC, Intel Xeon).", "HSE06 single point, 4 runs (162 atoms): 407 to 1,090 s each on 16 vCPUs (AMD EPYC, Intel Xeon)."]}